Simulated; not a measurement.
{"formula": "Ba5HfN4F2", "space_group": "Amm2", "property": "orbital make-up of the electronic states", "method": {"name": "r²SCAN, with Löwdin's projections of the states", "program": "our DFT code", "known_error": "In our tests on 61 crystals, our DFT code and VASP agreed within 0.05 eV on a centre and 1 point on a share nine times in ten, but another choice of orbitals often changes a share by 10 to 60% of itself, and typically moves a centre by 0.1 eV, or by 0.3 for an early metal's d and 0.7 for a metal's p."}, "notes": ["Our DFT code projects the states on free atoms' orbitals, made orthogonal by Löwdin's method, and our own script averages over energy, so counts and shares are approximate.", "A shell's centre is the mean energy of the middle 80% of its filled states, over all its element's atoms, and its marks are the means around their 10% and 90% points. Its count includes its share of the bonds, so a formally empty shell has one too.", "What a shell has below the lowest energy that is counted, as in the 2s bands of N, O and F, is left out, so its count can be short.", "Energies are from the valence-band top, and states are counted down to −12 eV, or −17 for Ba 5p. A shell may have gaps between its marks, so its centre is a mean and needn't be a level. Weight in a distant band can pull a mark far out, and the centre too.", "The shares of the highest filled and the lowest empty state are means over any states that are degenerate with them. Those within 0.3 eV can differ, since a flatter band nearby can outweigh that state.", "The empty d shell of Ba is projected on for the shares, and not for the counts.", "The d shell of Ba is wide enough to take in part of the neighbours' states, so its weight in the filled states can be too high.", "These states are calculated without spin–orbit coupling, which would split Ba 5p and Hf 5d.", "The remaining notes are on the crystal's structure and ground state.", "The gap in r²SCAN is typically 20 to 30% too narrow, by our tests."], "caution": "Some of these results are doubtful; see the notes after them.", "structure": {"cell": {"a": 7.793, "b": 10.548, "c": 6.421}, "sites": [["Ba", "2a", 0, 0, 0], ["Ba", "8f", 0.2791, 0.1803, 0.4905], ["Hf", "2b", 0.5, 0, 0.0134], ["N", "4c", 0.2825, 0, 0.2024], ["N", "4e", 0.5, 0.1596, 0.8236], ["F", "4d", 0, 0.2124, 0.7636]], "relaxed_in": "r²SCAN", "starting_structure": "a calculated one from the Alexandria database"}, "values": {"filled_shells": {"Ba 5p": {"electrons_per_atom": 5.9, "centre_eV": -12.81, "lower_mark_eV": -14.1, "upper_mark_eV": -11.2}, "Hf 5d": {"electrons_per_atom": 2.5, "centre_eV": -1.94, "lower_mark_eV": -7.5, "upper_mark_eV": -1.3}, "N 2p": {"electrons_per_atom": 4.5, "centre_eV": -1.25, "lower_mark_eV": -2.1, "upper_mark_eV": -0.4}, "F 2p": {"electrons_per_atom": 5.7, "centre_eV": -6.07, "lower_mark_eV": -6.3, "upper_mark_eV": -5.9}}, "shares_within_0.3_eV_of_the_valence_band_top_percent": {"N 2p": 81, "Ba 5d": 12, "Hf 5d": 1, "the rest": 6}, "shares_within_0.3_eV_of_the_conduction_band_bottom_percent": {"Ba 5d": 39, "N 2p": 4, "Hf 5d": 3, "F 2p": 1, "the rest": 52}, "shares_of_the_highest_filled_state_percent": {"N 2p": 86, "Ba 5d": 8, "the rest": 5}, "shares_of_the_lowest_empty_state_percent": {"Ba 5d": 30, "Hf 5d": 2, "N 2p": 2, "the rest": 66}}, "ground_state": {"method": "r²SCAN", "program": "our DFT code", "energy_above_hull_meV_per_atom": 36, "magnetic_order": "none"}, "notes_on_the_results": {"notes": ["The highest energy at which Ba 5p holds most of the states is −12.02 eV, and the next band begins 0.20 eV above that.", "The rest of the states lies in shells that aren't named, such as most elements' outer s, or in no orbital, as between the atoms. At the conduction-band bottom it is so large that the named shells are a poor description. Most metals' empty p shells aren't projected on, so their neighbours' counts and shares take in part of that weight."]}, "run_times": {"this_property": ["Our DFT code, r²SCAN single point with density of states, 2 runs (12 atoms, 100 k-points, 700-point k-mesh for the density of states): 38 to 41 s each on 16 vCPUs (AMD EPYC).", "Of these, the runs added for the analysis of the shells (methods run: r²SCAN) used 10 vCPU-minutes.", "Of these, the runs added for the analysis of the band edges (methods run: r²SCAN) used 11 vCPU-minutes.", "A calculation may also rest on runs that weren't added for it."]}}